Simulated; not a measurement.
{"series": "Core levels of the products of the adsorption of the chlorosilanes on bare anatase TiO₂(101)", "what_changes": "the number of Cl", "about": "These values are gathered from the members' own records, and the series may have further members that aren't given here. A pair of members is compared in the methods that have both. The methods disagree on it if two put it in opposite orders, each by more than any stated margin, and it's otherwise too close to tell if one is within that margin. Signs are counted likewise. A percentage is null where the mean size is within the margin. Agreement between methods doesn't show that they're right.", "quantities": [{"quantity": "Si 2p3/2 binding energy from the clean face's vacuum level, in eV", "methods_and_checks": ["Plane-wave PAW DFT in VASP 6.6.1, as the difference of total energies with and without a core hole, corrected on a surface for the hole's periodic images. Each functional takes the same structure, which r²SCAN+rVV10 in our DFT code relaxed, mostly from a learned potential's proposal. Each element's binding energies are tied to one measured line, so the functionals' agreement on their size shows little, and it's their changes between members that test them. The runs have a frozen core, and on our test molecules r²SCAN's 2p shifts of Al, Si, P and S were on average 6 to 7% larger than all-electron PySCF's, by up to 0.6 eV, and some metals' were off by as large a share or more. A small shift whose initial- and final-state parts nearly cancel can be off by a larger one. A member with unlike atoms of an element gives the sort that its note names. Unless the quantity names an element, that atom can be of another element from one member to the next, as the one that binds comes first. Outside metals each face has its own zero, its vacuum level, so a change of binding energy between faces includes that of their potentials, and spectra wouldn't show it as it stands. Members can differ in their site and coverage, and their own records have the known errors."], "members": [{"member": "SiH2Cl2", "note": "2p3/2 of Si in ClH2Si, bonded to 2 H and Cl, and to O of the surface; its sort is unchecked against measurements", "r²SCAN": 107.24, "HSE06": 107.36, "PBEsol": 107.08}, {"member": "SiHCl3", "note": "2p3/2 of Si in Cl2HSi, bonded to H and 2 Cl, and to O of the surface; its sort is unchecked against measurements", "r²SCAN": 108.2, "HSE06": 108.33, "PBEsol": 107.98}, {"member": "SiCl4", "note": "2p3/2 of Si in Cl3Si, bonded to 3 Cl, and to O of the surface; its sort is unchecked against measurements", "r²SCAN": 108.84, "HSE06": 108.98, "PBEsol": 108.57}], "agreement": {"margin": 0.1, "all methods": {"on_each_member's_sign": {"agree": 3, "disagree": 0}, "on_each_pair's_order": {"agree": 3, "disagree": 0}}, "HSE06 against r²SCAN": {"on_each_member's_sign": {"agree": 3, "disagree": 0}, "on_each_pair's_order": {"agree": 3, "disagree": 0}, "mean_difference": 0.13, "mean_absolute_difference_as_percent_of_the_mean_size": 0.1, "mean_absolute_difference_in_changes_between_members_as_percent_of_their_mean_size": 1.2}, "PBEsol against r²SCAN": {"on_each_member's_sign": {"agree": 3, "disagree": 0}, "on_each_pair's_order": {"agree": 3, "disagree": 0}, "mean_difference": -0.217, "mean_absolute_difference_as_percent_of_the_mean_size": 0.2, "mean_absolute_difference_in_changes_between_members_as_percent_of_their_mean_size": 6.9}}}, {"quantity": "shift of the named atom's line from the free molecule's, in eV", "methods_and_checks": ["Plane-wave PAW DFT in VASP 6.6.1, as the difference of total energies with and without a core hole, corrected on a surface for the hole's periodic images. Each functional takes the same structure, which r²SCAN+rVV10 in our DFT code relaxed, mostly from a learned potential's proposal. Each element's binding energies are tied to one measured line, so the functionals' agreement on their size shows little, and it's their changes between members that test them. The runs have a frozen core, and on our test molecules r²SCAN's 2p shifts of Al, Si, P and S were on average 6 to 7% larger than all-electron PySCF's, by up to 0.6 eV, and some metals' were off by as large a share or more. A small shift whose initial- and final-state parts nearly cancel can be off by a larger one. A member with unlike atoms of an element gives the sort that its note names. Unless the quantity names an element, that atom can be of another element from one member to the next, as the one that binds comes first. Outside metals each face has its own zero, its vacuum level, so a change of binding energy between faces includes that of their potentials, and spectra wouldn't show it as it stands. Members can differ in their site and coverage, and their own records have the known errors."], "members": [{"member": "SiH2Cl2", "note": "2p3/2 of Si in ClH2Si, bonded to 2 H and Cl, and to O of the surface; counted from free SiH2Cl2's Si bonded to 2 H and 2 Cl; its sort is unchecked against measurements", "r²SCAN": -1.6, "HSE06": -1.53, "PBEsol": -1.66}, {"member": "SiHCl3", "note": "2p3/2 of Si in Cl2HSi, bonded to H and 2 Cl, and to O of the surface; counted from free SiHCl3's Si bonded to H and 3 Cl; its sort is unchecked against measurements", "r²SCAN": -1.35, "HSE06": -1.28, "PBEsol": -1.41}, {"member": "SiCl4", "note": "2p3/2 of Si in Cl3Si, bonded to 3 Cl, and to O of the surface; counted from free SiCl4's Si bonded to 4 Cl; its sort is unchecked against measurements", "r²SCAN": -1.36, "HSE06": -1.3, "PBEsol": -1.42}], "agreement": {"margin": 0.1, "all methods": {"on_each_member's_sign": {"agree": 3, "disagree": 0}, "on_each_pair's_order": {"agree": 2, "disagree": 0, "too_close_to_tell": 1}}, "HSE06 against r²SCAN": {"on_each_member's_sign": {"agree": 3, "disagree": 0}, "on_each_pair's_order": {"agree": 2, "disagree": 0, "too_close_to_tell": 1}, "mean_difference": 0.0667, "mean_absolute_difference_as_percent_of_the_mean_size": 4.6, "mean_absolute_difference_in_changes_between_members_as_percent_of_their_mean_size": 4.0}, "PBEsol against r²SCAN": {"on_each_member's_sign": {"agree": 3, "disagree": 0}, "on_each_pair's_order": {"agree": 2, "disagree": 0, "too_close_to_tell": 1}, "mean_difference": -0.06, "mean_absolute_difference_as_percent_of_the_mean_size": 4.2, "mean_absolute_difference_in_changes_between_members_as_percent_of_their_mean_size": 0.0}}}, {"quantity": "Cl 2p3/2 binding energy from the clean face's vacuum level, in eV", "methods_and_checks": ["Plane-wave PAW DFT in VASP 6.6.1, as the difference of total energies with and without a core hole, corrected on a surface for the hole's periodic images. Each functional takes the same structure, which r²SCAN+rVV10 in our DFT code relaxed, mostly from a learned potential's proposal. Each element's binding energies are tied to one measured line, so the functionals' agreement on their size shows little, and it's their changes between members that test them. The runs have a frozen core, and on our test molecules r²SCAN's 2p shifts of Al, Si, P and S were on average 6 to 7% larger than all-electron PySCF's, by up to 0.6 eV, and some metals' were off by as large a share or more. A small shift whose initial- and final-state parts nearly cancel can be off by a larger one. A member with unlike atoms of an element gives the sort that its note names. Unless the quantity names an element, that atom can be of another element from one member to the next, as the one that binds comes first. Outside metals each face has its own zero, its vacuum level, so a change of binding energy between faces includes that of their potentials, and spectra wouldn't show it as it stands. Members can differ in their site and coverage, and their own records have the known errors."], "members": [{"member": "SiH2Cl2", "note": "2p3/2 of Cl, bonded to Ti of the surface; its sort is unchecked against measurements", "r²SCAN": 203.29, "HSE06": 203.36, "PBEsol": 203.34}, {"member": "SiHCl3", "note": "2p3/2 of Cl, bonded to Ti of the surface; its sort is unchecked against measurements", "r²SCAN": 203.21, "HSE06": 203.28, "PBEsol": 203.25}, {"member": "SiCl4", "note": "2p3/2 of Cl, bonded to Ti of the surface; its sort is unchecked against measurements", "r²SCAN": 203.16, "HSE06": 203.22, "PBEsol": 203.2}], "agreement": {"margin": 0.1, "all methods": {"on_each_member's_sign": {"agree": 3, "disagree": 0}, "on_each_pair's_order": {"agree": 1, "disagree": 0, "too_close_to_tell": 2}}, "HSE06 against r²SCAN": {"on_each_member's_sign": {"agree": 3, "disagree": 0}, "on_each_pair's_order": {"agree": 1, "disagree": 0, "too_close_to_tell": 2}, "mean_difference": 0.0667, "mean_absolute_difference_as_percent_of_the_mean_size": 0.0, "mean_absolute_difference_in_changes_between_members_as_percent_of_their_mean_size": null}, "PBEsol against r²SCAN": {"on_each_member's_sign": {"agree": 3, "disagree": 0}, "on_each_pair's_order": {"agree": 1, "disagree": 0, "too_close_to_tell": 2}, "mean_difference": 0.0433, "mean_absolute_difference_as_percent_of_the_mean_size": 0.0, "mean_absolute_difference_in_changes_between_members_as_percent_of_their_mean_size": null}}}, {"quantity": "shift from the substrate's own line, of a surface atom that the species has changed, in eV", "methods_and_checks": ["Plane-wave PAW DFT in VASP 6.6.1, as the difference of total energies with and without a core hole, corrected on a surface for the hole's periodic images. Each functional takes the same structure, which r²SCAN+rVV10 in our DFT code relaxed, mostly from a learned potential's proposal. Each element's binding energies are tied to one measured line, so the functionals' agreement on their size shows little, and it's their changes between members that test them. The runs have a frozen core, and on our test molecules r²SCAN's 2p shifts of Al, Si, P and S were on average 6 to 7% larger than all-electron PySCF's, by up to 0.6 eV, and some metals' were off by as large a share or more. A small shift whose initial- and final-state parts nearly cancel can be off by a larger one. A member with unlike atoms of an element gives the sort that its note names. Unless the quantity names an element, that atom can be of another element from one member to the next, as the one that binds comes first. Outside metals each face has its own zero, its vacuum level, so a change of binding energy between faces includes that of their potentials, and spectra wouldn't show it as it stands. Members can differ in their site and coverage, and their own records have the known errors."], "members": [{"member": "SiH2Cl2", "note": "2p3/2 of surface Ti bonded to 5 O, and to Cl of the species; the mean of 1 at -0.10 and 1 at 0.14 in r²SCAN; its own record has a doubt; its sort is unchecked against measurements. At least one line's energy was slow to settle, probably as electrons drifted into a level that the hole pulls down, so every functional's value may include some or all of that transfer.", "PBEsol": 0.01}, {"member": "SiHCl3", "note": "2p3/2 of surface Ti bonded to 5 O, and to Cl of the species; the mean of 2 at -0.16 and 1 at 0.19 in r²SCAN; its sort is unchecked against measurements", "r²SCAN": -0.04, "HSE06": -0.09, "PBEsol": -0.05}, {"member": "SiCl4", "note": "2p3/2 of surface Ti bonded to 5 O, and to Cl of the species; the mean of 2 at -0.18 and 1 at 0.17 in r²SCAN; its sort is unchecked against measurements", "r²SCAN": -0.06, "HSE06": -0.11, "PBEsol": -0.07}]}]}